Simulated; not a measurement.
{"formula": "KTiBr4", "space_group": "P-1", "property": "magnetic ground state among collinear orders", "method": {"name": "r²SCAN+U+rVV10 (U = 1.4 eV on Ti)", "program": "dft", "known_error": "On oxides and halides with a U in our tests, it told rightly whether a magnet has a net moment or is an antiferromagnet in 158 of 184, missed measured ordered moments by 0.3 μB on average, and gave an order to 10 of 11 that really have none. Its competing phases and elements may have used any of our builds. Put on one zero, their energies agreed within 0.13 meV per atom in nine of ten, but about one magnetic run in fifty ended in another state."}, "notes": ["The moments are spins alone, and a site's is that within a sphere whose radius is about 0.4 of its atom's shortest bond.", "In our tests on five chlorides and bromides, the gap in r²SCAN with a U was up to 1.5 eV too narrow.", "A U can give moments to a compound with one d electron that really has none, as it does the metal SrVO₃, and VO₂, whose ions really pair.", "With a U, an order of the d orbitals can distort a crystal far more than it really does."], "caution": "Some of these results are doubtful; see the notes after them.", "values": {"magnetic_order": "antiferromagnetic", "kind_of_order_is_decided_in_this_method": false, "net_moment_μB_per_formula_unit": 0.0, "site_moments_μB": {"Ti": [0.88, -0.88]}, "list_of_orders_from_another_structure_or_filling": [{"order": "parallel spins", "energy_meV_per_magnetic_atom": 0}, {"order": "the ground state's order (spins opposed in none of the Ti–Ti pairs at 3.93 Å and half at 7.30 Å)", "energy_meV_per_magnetic_atom": 0.1}, {"order": "spins opposed in none of the Ti–Ti pairs at 3.93 Å and all at 7.30 Å", "energy_meV_per_magnetic_atom": 0.1}, {"order": "spins opposed in half of the Ti–Ti pairs at 3.93 Å and 1/6 at 7.30 Å", "energy_meV_per_magnetic_atom": 4.5}, {"order": "spins opposed in all of the Ti–Ti pairs at 3.93 Å and 1/3 at 7.30 Å", "energy_meV_per_magnetic_atom": 11.9}]}, "structure": {"cell": {"a": 6.812, "b": 7.746, "c": 7.892, "alpha": 104.75, "beta": 106.65, "gamma": 97.83}, "sites": [["K", "2i", 0.0887, 0.3535, 0.2401], ["Ti", "2i", 0.4966, 0.9948, 0.25], ["Br", "2i", 0.248, 0.0582, 0.95], ["Br", "2i", 0.2495, 0.0547, 0.4535], ["Br", "2i", 0.3207, 0.6629, 0.1147], ["Br", "2i", 0.3372, 0.6653, 0.6323]], "relaxed_in": "r²SCAN+U+rVV10 (U = 1.4 eV on Ti)", "starting_structure": "a calculated one from the Alexandria database"}, "ground_state": {"method": "r²SCAN+U+rVV10", "program": "dft", "energy_above_hull_meV_per_atom": 10}, "notes_on_the_results": {"notes": ["The lowest orders lie so close that the rougher and the final runs rank them differently, so the kind of order isn't decided.", "By their coarse meshes of k-points, the list's energies can be several meV off.", "The runs in the list of orders had another structure, spin state or filling of the orbitals than the ground state, so their energies don't measure the coupling of its spins.", "The crystal's relaxation began in space group C2/c with 12 atoms in the primitive cell, and didn't keep that symmetry.", "Spins are parallel out to 6.84 Å, and opposed in all of the Ti–Ti pairs at 7.69 Å and in all at 7.75 Å. The spins form alternating (010) layers, 7.3 Å apart.", "This is the lowest state found from 22 collinear starts. The list's distances and energies, per Ti, are from rougher runs with fewer k-points, on one structure from earlier in the search, far from the final one. With the two compared states relaxed and with the full k-points, this state lies 0.8 meV per Ti below parallel spins. The list leaves out further states, from +4.6 up.", "Parallel spins gain 200 meV per Ti by a distortion that changes the crystal's symmetry, to which an opposed order led, and the comparison allows for that.", "The electrons with a U may settle in several states, and this is the lowest that a search found in this cell. The orbitals with a U have less symmetry than the starting structure, and the atoms were free to follow."]}}